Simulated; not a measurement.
{"material": "Sn(100) on YPO₄(100) (zircon structure)", "family": "metal films on oxides and halides", "design": {"metal": "Sn(100)", "substrate": "YPO4(100)"}, "interface": "Sn(100) on YPO₄(100) (zircon structure)", "metal_structure": "β-tin", "model": "A clean film on a clean face, at 0 K. It is strained to a common cell with at least six of its atoms to a layer, and never to a smaller one or a multiple of that, even where the two lattices match, so it usually meets the face at many different sites. The work of adhesion is the work to part them, or twice the metal's surface energy if that is less. The contact angle follows from it by the Young–Dupré equation.", "method": "r²SCAN+rVV10 with PAW at 450 eV, in the DFT code. The learned potential PET-MAD searched for the face's reconstruction and the film's placing, and DFT relaxed the lowest that it found, with the ceramic's lower half held and the film's outer layers rigid. There is no dipole correction. Each material's crystal and surface energy, and an insulator's band edges, were calculated once beforehand, and aren't among this design's timed runs.", "check_against_measurements": {"summary": "The work of adhesion was compared with published wetting, mostly read at second hand (Harding 1970, Ogino 1973, Li 1992, Gladkikh 2015, and others). Nearly all is of liquid drops, whose works were divided by 0.78, the median ratio of the liquids' measured tensions to the calculated surface energies. On 46 pairs, changes were 0.73 J/m² off, against 0.84 for predicting none, but changes of substrate alone were no better than predicting none, and Fe, Co and Ni on silica came out about 1 J/m² too low. So the least change is supported only for a change of metal. A single contact angle, fitted to all pairs, does better, at 0.60. Pairs that reacted in the laboratory were left out, though some are allowed here, such as Ti on MgO. The angle was not scored, and the height and the barrier are unchecked. Three pairs that were found later, on Y₂O₃ and BaTiO₃, were missed by 0.4 to 0.6 J/m², and leave those figures nearly as they are. Only 16 of the listed crystals were compared, so the rest are unchecked, as are films of Sb, Bi and compounds.", "properties": {"work of adhesion": {"bar": "missed, with an error in a change of 0.73 J/m² where at most 0.45 was allowed, and 73% of signs right where 80% were needed", "least_change_taken_as_resolved": "0.8 J/m²"}}, "failed": {"a work of adhesion's change between two substrates": "an error in a change of 0.68 J/m², against a bar of 0.45 and 0.60 for predicting no change"}}, "work_of_adhesion_J_per_m2": 0.5, "work_to_part_J_per_m2": 0.5, "work_to_part_before_sides_relax_J_per_m2": 0.6, "work_to_part_by_PET_MAD_J_per_m2": 0.19, "given_back_as_sides_relax_J_per_m2": {"film": 0.04, "ceramic": 0.06}, "contact_angle_degrees": 99, "metal_surface_energy_J_per_m2": 0.59, "ceramic_surface_energy_mean_of_both_faces_J_per_m2": 0.93, "first_layer_above_highest_ceramic_atom_angstrom": 2.45, "first_layer_to_nearest_ceramic_atom": {"Sn–O": {"least_angstrom": 2.48, "mean_angstrom": 3.25, "film_atoms": 14, "film_atoms_near_the_least": 4, "near_means_within_angstrom": 0.35}, "Sn–P": {"least_angstrom": 3.7, "mean_angstrom": 4.14, "film_atoms": 14, "film_atoms_near_the_least": 7, "near_means_within_angstrom": 0.35}, "Sn–Y": {"least_angstrom": 3.4, "mean_angstrom": 4.14, "film_atoms": 14, "film_atoms_near_the_least": 4, "near_means_within_angstrom": 0.35}}, "in_the_top_angstrom_of_a_cell_of_the_bare_face": "2 O", "area_angstrom2": 124.2, "film_principal_strains": [0.0259, -0.0659], "angle_as_laid_between_film_shortest_in_plane_bond_and_face_shortest_repeat_degrees": 13.8, "k_mesh": [4, 2, 1], "electron_barrier_with_HSE06_edges_eV": 3.5, "ceramic_HSE06_gap_on_its_mesh_eV": 7.91, "barrier_range_over_the_middle_atoms_eV": 0.24, "barrier_definition": "The bulk's HSE06 conduction edge, lined up on the electrostatic potential at the slab's middle atoms, less the slab's r²SCAN+rVV10 Fermi level. The range is the span of those atoms' line-ups. That span is between single sites of a thin, relaxed slab, and isn't the mean's error. In 173 test designs the innermost atoms alone moved the mean by at most about 0.25 eV.", "bulk_HSE06_and_r2SCAN_edges_seconds_on_16_CPUs": 46, "crystals": ["YPO₄ is indexed in I41/amd, with a = 6.876 Å, c = 6.019 Å, as DFT relaxed it. It started from the Crystallography Open Database's entry 1530427, which PET-MAD relaxed first."], "structure_relaxed_by_PET_MAD": {"cell_angstrom": [[6.019, 0.0, 0.0], [0.0, 20.629, 0.0], [0.0, 0.0, 31.8]], "elements": ["O", "O", "O", "O", "O", "O", "P", "P", "P", "O", "O", "O", "O", "O", "O", "O", "O", "O", "Y", "Y", "Y", "Y", "Y", "Y", "P", "P", "P", "O", "O", "O", "O", "O", "O", "O", "O", "O", "O", "O", "O", "O", "O", "O", "P", "P", "P", "O", "O", "O", "O", "O", "O", "O", "O", "O", "Y", "Y", "Y", "Y", "Y", "Y", "P", "P", "P", "O", "O", "O", "O", "O", "O", "O", "O", "O", "O", "O", "O", "O", "O", "O", "P", "P", "P", "O", "O", "O", "O", "O", "O", "O", "O", "O", "Y", "Y", "Y", "Y", "Y", "Y", "P", "P", "P", "O", "O", "O", "O", "O", "O", "O", "O", "O", "Sn", "Sn", "Sn", "Sn", "Sn", "Sn", "Sn", "Sn", "Sn", "Sn", "Sn", "Sn", "Sn", "Sn", "Sn", "Sn", "Sn", "Sn", "Sn", "Sn", "Sn", "Sn", "Sn", "Sn", "Sn", "Sn", "Sn", "Sn", "Sn", "Sn", "Sn", "Sn", "Sn", "Sn", "Sn", "Sn", "Sn", "Sn", "Sn", "Sn", "Sn", "Sn", "Sn", "Sn", "Sn", "Sn", "Sn", "Sn", "Sn", "Sn", "Sn", "Sn", "Sn", "Sn", "Sn", "Sn"], "positions_angstrom": [[3.521, 3.437, 5.5], [3.521, 10.314, 5.5], [3.521, 17.19, 5.5], [4.0, -0.0, 5.5], [4.0, 6.876, 5.5], [4.0, 13.753, 5.5], [4.531, 3.439, 6.621], [4.531, 10.315, 6.621], [4.531, 17.191, 6.621], [1.987, 1.187, 6.608], [1.987, 8.064, 6.608], [1.987, 14.94, 6.608], [5.536, 2.251, 6.607], [5.536, 9.127, 6.607], [5.536, 16.003, 6.607], [5.535, 4.627, 6.606], [5.535, 11.503, 6.606], [5.535, 18.38, 6.606], [1.598, 3.438, 6.745], [1.598, 10.315, 6.745], [1.598, 17.191, 6.745], [5.924, 0.0, 6.743], [5.924, 6.877, 6.743], [5.924, 13.753, 6.743], [2.992, 20.629, 6.622], [2.992, 6.876, 6.622], [2.992, 13.752, 6.622], [1.987, 5.688, 6.609], [1.987, 12.565, 6.609], [1.987, 19.441, 6.609], [3.885, 0.0, 7.91], [3.885, 6.876, 7.91], [3.885, 13.753, 7.91], [3.639, 3.438, 7.911], [3.639, 10.314, 7.911], [3.639, 17.191, 7.911], [0.538, 20.629, 8.936], [0.538, 6.876, 8.936], [0.538, 13.752, 8.936], [0.966, 3.439, 8.935], [0.966, 10.316, 8.935], [0.966, 17.192, 8.935], [1.505, 0.0, 10.14], [1.505, 6.876, 10.14], [1.505, 13.753, 10.14], [5.06, 4.644, 10.14], [5.06, 11.52, 10.14], [5.06, 18.396, 10.14], [2.463, 5.671, 10.14], [2.463, 12.547, 10.14], [2.463, 19.424, 10.14], [2.463, 1.206, 10.14], [2.463, 8.082, 10.14], [2.463, 14.958, 10.14], [4.514, 0.0, 10.14], [4.514, 6.876, 10.14], [4.514, 13.753, 10.14], [3.009, 3.438, 10.14], [3.009, 10.315, 10.14], [3.009, 17.191, 10.14], [0.0, 3.438, 10.14], [0.0, 10.315, 10.14], [0.0, 17.191, 10.14], [5.06, 2.233, 10.14], [5.06, 9.109, 10.14], [5.06, 15.985, 10.14], [0.958, 3.433, 11.359], [0.959, 10.311, 11.36], [0.959, 17.19, 11.359], [0.547, -0.001, 11.361], [0.546, 6.885, 11.359], [0.547, 13.757, 11.358], [3.603, 3.404, 12.394], [3.596, 10.272, 12.4], [3.598, 17.184, 12.395], [3.919, 20.638, 12.406], [3.925, 6.924, 12.392], [3.929, 13.773, 12.384], [4.532, 3.432, 13.638], [4.559, 10.324, 13.603], [4.566, 17.183, 13.595], [2.003, 1.181, 13.682], [2.004, 8.078, 13.69], [2.014, 14.948, 13.656], [5.527, 2.241, 13.674], [5.53, 9.131, 13.673], [5.536, 15.988, 13.602], [5.52, 4.627, 13.61], [5.526, 11.522, 13.551], [5.528, 18.383, 13.604], [1.57, 3.444, 13.566], [1.558, 10.314, 13.556], [1.561, 17.19, 13.555], [5.965, 20.639, 13.561], [5.962, 6.859, 13.559], [5.978, 13.748, 13.55], [2.992, 20.617, 13.653], [3.0, 6.885, 13.642], [3.002, 13.754, 13.629], [2.015, 5.687, 13.598], [2.017, 12.558, 13.616], [2.005, 19.42, 13.642], [3.978, -0.042, 14.814], [3.98, 6.859, 14.802], [3.989, 13.741, 14.788], [3.555, 3.455, 14.805], [3.59, 10.395, 14.795], [3.599, 17.168, 14.79], [3.766, 2.218, 17.549], [3.762, 5.203, 17.461], [3.739, 8.17, 17.66], [3.763, 11.037, 17.045], [3.726, 14.019, 17.566], [3.798, 16.962, 17.085], [3.733, 19.882, 17.478], [0.758, 2.368, 17.392], [0.75, 5.332, 16.931], [0.733, 8.233, 17.537], [0.74, 11.182, 16.9], [0.725, 14.102, 17.423], [0.769, 17.054, 16.956], [0.731, 20.046, 17.325], [0.733, 0.078, 20.313], [0.744, 3.089, 20.352], [0.742, 6.031, 19.91], [0.724, 9.001, 20.536], [0.762, 11.895, 19.792], [0.727, 14.831, 20.47], [0.762, 17.76, 19.82], [3.744, 0.641, 20.373], [3.753, 3.608, 20.333], [3.749, 6.554, 20.375], [3.734, 9.539, 20.353], [3.771, 12.447, 20.326], [3.738, 15.405, 20.359], [3.768, 18.319, 20.283], [3.747, 1.341, 23.366], [3.747, 4.288, 23.366], [3.747, 7.235, 23.366], [3.747, 10.182, 23.366], [3.747, 13.129, 23.366], [3.747, 16.076, 23.366], [3.747, 19.023, 23.366], [0.737, 2.078, 23.366], [0.737, 5.025, 23.366], [0.737, 7.972, 23.366], [0.737, 10.919, 23.366], [0.737, 13.866, 23.366], [0.737, 16.813, 23.366], [0.737, 19.76, 23.366], [0.737, -0.132, 26.3], [0.737, 2.814, 26.3], [0.737, 5.762, 26.3], [0.737, 8.709, 26.3], [0.737, 11.656, 26.3], [0.737, 14.603, 26.3], [0.737, 17.55, 26.3], [3.747, 0.604, 26.3], [3.747, 3.551, 26.3], [3.747, 6.498, 26.3], [3.747, 9.445, 26.3], [3.747, 12.392, 26.3], [3.747, 15.339, 26.3], [3.747, 18.286, 26.3]]}, "structure_relaxed_by_DFT": {"cell_angstrom": [[6.019, 0.0, 0.0], [0.0, 20.629, 0.0], [0.0, 0.0, 31.8]], "elements": ["O", "O", "O", "O", "O", "O", "P", "P", "P", "O", "O", "O", "O", "O", "O", "O", "O", "O", "Y", "Y", "Y", "Y", "Y", "Y", "P", "P", "P", "O", "O", "O", "O", "O", "O", "O", "O", "O", "O", "O", "O", "O", "O", "O", "P", "P", "P", "O", "O", "O", "O", "O", "O", "O", "O", "O", "Y", "Y", "Y", "Y", "Y", "Y", "P", "P", "P", "O", "O", "O", "O", "O", "O", "O", "O", "O", "O", "O", "O", "O", "O", "O", "P", "P", "P", "O", "O", "O", "O", "O", "O", "O", "O", "O", "Y", "Y", "Y", "Y", "Y", "Y", "P", "P", "P", "O", "O", "O", "O", "O", "O", "O", "O", "O", "Sn", "Sn", "Sn", "Sn", "Sn", "Sn", "Sn", "Sn", "Sn", "Sn", "Sn", "Sn", "Sn", "Sn", "Sn", "Sn", "Sn", "Sn", "Sn", "Sn", "Sn", "Sn", "Sn", "Sn", "Sn", "Sn", "Sn", "Sn", "Sn", "Sn", "Sn", "Sn", "Sn", "Sn", "Sn", "Sn", "Sn", "Sn", "Sn", "Sn", "Sn", "Sn", "Sn", "Sn", "Sn", "Sn", "Sn", "Sn", "Sn", "Sn", "Sn", "Sn", "Sn", "Sn", "Sn", "Sn"], "positions_angstrom": [[3.521, 3.437, 5.5], [3.521, 10.314, 5.5], [3.521, 17.19, 5.5], [4.0, -0.0, 5.5], [4.0, 6.876, 5.5], [4.0, 13.753, 5.5], [4.531, 3.439, 6.621], [4.531, 10.315, 6.621], [4.531, 17.191, 6.621], [1.987, 1.187, 6.608], [1.987, 8.064, 6.608], [1.987, 14.94, 6.608], [5.536, 2.251, 6.607], [5.536, 9.127, 6.607], [5.536, 16.003, 6.607], [5.535, 4.627, 6.606], [5.535, 11.503, 6.606], [5.535, 18.38, 6.606], [1.598, 3.438, 6.745], [1.598, 10.315, 6.745], [1.598, 17.191, 6.745], [5.924, 0.0, 6.743], [5.924, 6.877, 6.743], [5.924, 13.753, 6.743], [2.992, 20.629, 6.622], [2.992, 6.876, 6.622], [2.992, 13.752, 6.622], [1.987, 5.688, 6.609], [1.987, 12.565, 6.609], [1.987, 19.441, 6.609], [3.885, 0.0, 7.91], [3.885, 6.876, 7.91], [3.885, 13.753, 7.91], [3.639, 3.438, 7.911], [3.639, 10.314, 7.911], [3.639, 17.191, 7.911], [0.538, 20.629, 8.936], [0.538, 6.876, 8.936], [0.538, 13.752, 8.936], [0.966, 3.439, 8.935], [0.966, 10.316, 8.935], [0.966, 17.192, 8.935], [1.505, 0.0, 10.14], [1.505, 6.876, 10.14], [1.505, 13.753, 10.14], [5.06, 4.644, 10.14], [5.06, 11.52, 10.14], [5.06, 18.396, 10.14], [2.463, 5.671, 10.14], [2.463, 12.547, 10.14], [2.463, 19.424, 10.14], [2.463, 1.206, 10.14], [2.463, 8.082, 10.14], [2.463, 14.958, 10.14], [4.514, 0.0, 10.14], [4.514, 6.876, 10.14], [4.514, 13.753, 10.14], [3.009, 3.438, 10.14], [3.009, 10.315, 10.14], [3.009, 17.191, 10.14], [0.0, 3.438, 10.14], [0.0, 10.315, 10.14], [0.0, 17.191, 10.14], [5.06, 2.233, 10.14], [5.06, 9.109, 10.14], [5.06, 15.985, 10.14], [0.964, 3.431, 11.347], [0.967, 10.305, 11.343], [0.965, 17.191, 11.345], [0.541, 0.006, 11.348], [0.538, 6.879, 11.343], [0.538, 13.761, 11.344], [3.593, 3.39, 12.366], [3.586, 10.236, 12.341], [3.594, 17.168, 12.364], [3.927, 20.651, 12.382], [3.935, 6.927, 12.355], [3.93, 13.812, 12.346], [4.52, 3.43, 13.611], [4.528, 10.301, 13.573], [4.544, 17.191, 13.591], [1.993, 1.2, 13.625], [1.991, 8.06, 13.632], [1.998, 14.94, 13.652], [5.516, 2.242, 13.665], [5.527, 9.115, 13.644], [5.525, 15.995, 13.615], [5.5, 4.627, 13.569], [5.492, 11.506, 13.486], [5.516, 18.394, 13.56], [1.552, 3.442, 13.555], [1.563, 10.326, 13.56], [1.566, 17.182, 13.574], [5.962, 20.623, 13.579], [5.959, 6.871, 13.558], [5.957, 13.739, 13.556], [2.976, 20.635, 13.604], [2.972, 6.87, 13.564], [2.997, 13.754, 13.586], [2.012, 5.666, 13.488], [2.023, 12.555, 13.513], [2.005, 19.436, 13.594], [3.946, 0.0, 14.788], [3.935, 6.819, 14.751], [3.97, 13.714, 14.753], [3.536, 3.462, 14.775], [3.562, 10.337, 14.746], [3.58, 17.216, 14.771], [3.791, 3.051, 17.544], [3.708, 6.05, 17.094], [3.737, 8.934, 17.682], [3.761, 11.866, 17.176], [3.723, 14.8, 17.646], [3.807, 17.734, 17.296], [3.709, 20.708, 17.251], [0.771, 2.964, 17.5], [0.726, 5.86, 16.706], [0.724, 8.81, 17.505], [0.744, 11.737, 16.629], [0.718, 14.598, 17.442], [0.769, 17.58, 16.851], [0.719, 20.607, 17.08], [0.744, 0.07, 20.049], [0.74, 3.114, 20.494], [0.738, 6.065, 19.62], [0.736, 8.973, 20.537], [0.75, 11.864, 19.556], [0.727, 14.755, 20.487], [0.752, 17.693, 19.767], [3.749, 0.332, 20.426], [3.75, 3.298, 20.486], [3.742, 6.242, 20.234], [3.745, 9.162, 20.583], [3.76, 12.089, 20.246], [3.736, 15.027, 20.554], [3.766, 17.993, 20.345], [3.74, 1.086, 23.388], [3.74, 4.033, 23.388], [3.74, 6.98, 23.388], [3.74, 9.927, 23.388], [3.74, 12.874, 23.388], [3.74, 15.821, 23.388], [3.74, 18.768, 23.388], [0.731, 1.823, 23.388], [0.731, 4.77, 23.388], [0.731, 7.717, 23.388], [0.731, 10.664, 23.388], [0.731, 13.611, 23.388], [0.731, 16.558, 23.388], [0.731, 19.505, 23.388], [0.731, -0.387, 26.321], [0.731, 2.56, 26.321], [0.731, 5.507, 26.321], [0.731, 8.454, 26.321], [0.731, 11.401, 26.321], [0.731, 14.348, 26.321], [0.731, 17.295, 26.321], [3.74, 0.349, 26.321], [3.74, 3.296, 26.321], [3.74, 6.244, 26.321], [3.74, 9.19, 26.321], [3.74, 12.138, 26.321], [3.74, 15.084, 26.321], [3.74, 18.032, 26.321]]}, "run_times": ["search of a film's placings with PET-MAD (164 atoms): 147 s on 16 vCPUs (AMD EPYC).", "r²SCAN+rVV10 relaxation of a slab, 5 runs (56 to 164 atoms): 60 to 2,052 s each on 16 vCPUs (AMD EPYC, Intel Xeon).", "r²SCAN+rVV10 levels of a slab (164 atoms): 129 s on 16 vCPUs (AMD EPYC)."]}